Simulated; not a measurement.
{"formula": "BiGeSbO6", "space_group": "P312", "property": "dielectric response", "method": {"name": "r²SCAN perturbation theory, at 0 K", "program": "dft", "known_error": "In our tests of r²SCAN on salts of Pb or Bi, without spin–orbit coupling, the static permittivity was typically 17% from the measured one and up to 68% (12 crystals), and no electronic permittivity under 10 was compared with a measurement."}, "notes": ["The indices and the reflectance, at normal incidence, hold well below the gap and above the vibrations, and the polarisability is by Clausius and Mossotti's relation.", "Tensors have x along a and y in the plane of a and b, and a Born tensor is that of the atom at its site's listed position, with a row for each direction of the field.", "The listed frequencies are harmonic, at Γ and transverse, with each degenerate set given once. Stability away from Γ wasn't calculated.", "The static permittivity is for a cell that keeps its shape, so it leaves out any part from a piezoelectric strain.", "The remaining notes are on the crystal's structure and ground state.", "With spin–orbit coupling a gap in r²SCAN is usually too narrow, so it needn't be nearer the real one than the gap without."], "caution": "Some of these results are doubtful; see the notes after them.", "values": {"static_permittivity": 24.6, "electronic_permittivity": 4.63, "ionic_permittivity": 20.0, "refractive_index": 2.15, "principal_refractive_indices": [2.152, 2.152, 2.152], "birefringence": 0.0, "reflectance_below_the_gap": 0.134, "electronic_polarisability_Å3_per_formula_unit": 15.0, "static_permittivity_tensor": [[22.2, 0, 0], [0, 22.2, 0], [0, 0, 29.4]], "electronic_permittivity_tensor": [[4.63, 0, 0], [0, 4.63, 0], [0, 0, 4.63]], "born_charges_e": [{"site": "Bi", "mean": 5.1, "tensor": [[4.75, 0, 0], [0, 4.75, 0], [0, 0, 5.8]]}, {"site": "Ge", "mean": 4.21, "tensor": [[4.46, 0, 0], [0, 4.46, 0], [0, 0, 3.71]]}, {"site": "Sb", "mean": 4.77, "tensor": [[4.99, 0, 0], [0, 4.99, 0], [0, 0, 4.33]]}, {"site": "O", "mean": -2.35, "tensor": [[-2.28, 0.13, 0.59], [0.15, -2.45, -1.1], [0.56, -0.97, -2.31]]}], "infrared_active_frequencies_cm-1": [101, 106, 159, 243, 258, 304, 340, 388, 465, 506, 537, 605, 681], "permittivity_that_each_adds": [7.01, 6.26, 0.01, 0.1, 0.58, 0.76, 0.09, 2.68, 1.32, 0.94, 0.13, 0.08, 0.04], "other_optical_frequencies_cm-1": [352, 649, 694], "highest_polar_longitudinal_frequency_cm-1": 709}, "structure": {"cell": {"a": 5.139, "c": 5.016}, "sites": [["Bi", "1a", 0, 0, 0], ["Ge", "1d", "1/3", "2/3", 0.5], ["Sb", "1f", "2/3", "1/3", 0.5], ["O", "6l", 0.0118, 0.3778, 0.2868]], "relaxed_in": "r²SCAN", "starting_structure": "a calculated one, made by putting other elements into a structure from the Materials Project or the Crystallography Open Database and relaxing it with the learned potential PET-OMat"}, "ground_state": {"method": "r²SCAN", "program": "dft", "energy_above_hull_meV_per_atom": 4, "magnetic_order": "none"}, "notes_on_the_results": {"notes": ["The k-mesh may be coarse for the vibrations. It wasn't refined further, since a small error in their forces would change the static permittivity by under 4%.", "Of the 20.0 that the ions add to the mean permittivity, 7.01 comes from the vibration at 101 cm⁻¹ (kinetic energy 58% Bi, 17% Sb and 16% O), 6.26 from that at 106 cm⁻¹ (55% Bi, 28% O and 12% Sb) and 2.68 from that at 388 cm⁻¹ (86% O). The polar vibrations' mean frequency, weighted by what each adds and taken over inverse squares, is 124 cm⁻¹.", "The lowest optical vibration's kinetic energy is 58% Bi, 17% Sb and 16% O, and the highest one's 100% O.", "The remaining notes are on the crystal's structure and ground state.", "Without spin–orbit coupling, a wide gap in r²SCAN of an oxide of Bi is typically within about 10% of the measured edge of absorption."]}, "run_times": {"this_property": ["r²SCAN DFPT Γ-point phonons, permittivity and Born charges with their ground state (9 atoms, 96 k-points, further k-points of its own for the field's response): 13 s on 16 vCPUs (AMD EPYC)."]}}